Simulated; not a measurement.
{"formula": "SrTeS2", "space_group": "C2/c", "property": "effective masses", "method": {"name": "r²SCAN+rVV10 without spin–orbit coupling or phonons, as the bare bands' conductivity masses, averaged over each edge's carriers at 300 K", "program": "The DFT code and BoltzTraP2 26.3.1", "known_error": "In our tests against HSE06 with spin–orbit coupling, r²SCAN's mean masses were 8% off for the electrons of 12 semiconductors and 13% off for the holes of nine, which were mostly too light."}, "notes": ["A carrier's mass is the harmonic mean over directions.", "The distance to the next band is the least at one k-point, among the states within 0.1 eV of the edge.", "Spin–orbit coupling on its heavy atoms can change the masses markedly.", "Coordinates of k are in the reciprocal axes of the conventional cell.", "The remaining notes are on the crystal's structure and ground state.", "Without spin–orbit coupling, a narrow gap in r²SCAN+rVV10 of a compound of Sb, Te, Hg or Tl can be too wide as well as too narrow."], "structure": {"cell": {"a": 8.267, "b": 7.835, "c": 7.735, "beta": 116.31}, "sites": [["Sr", "4e", 0, 0.1553, 0.25], ["Te", "4e", 0, 0.6555, 0.25], ["S", "8f", 0.2536, 0.0473, 0.6568]], "relaxed_in": "r²SCAN+rVV10", "starting_structure": "a calculated one from the Alexandria database"}, "values": {"electron_mass_mₑ": 0.33, "electron_masses_by_direction_mₑ": {"at 4° from a": 0.21, "along b": 0.25, "at 4° from the normal to the ab plane": 2.6}, "electron_density_of_states_mass_mₑ": 0.61, "effective_density_of_conduction_states_at_300_K_per_cm3": 1.2e+19, "conduction_bottom_at": "zone-boundary point k = (0, 1, 0)", "distance_to_the_next_conduction_band_eV": 0.09, "hole_mass_mₑ": 1.1, "hole_masses_by_direction_mₑ": {"along b": 0.73, "at 2° from a": 0.83, "at 2° from the normal to the ab plane": 10}, "hole_density_of_states_mass_mₑ": 4.6, "effective_density_of_valence_states_at_300_K_per_cm3": 2.4e+20, "valence_top_at": "near k = (0.45, 0.51, −0.32)", "distance_to_the_next_valence_band_eV": 0.0}, "ground_state": {"method": "r²SCAN+rVV10", "program": "dft", "energy_above_hull_meV_per_atom": 67, "magnetic_order": "none"}, "run_times": {"this_property": ["r²SCAN+rVV10 single point with band energies, 5 runs (8 atoms, 128 k-points): from 7 s (bands at 70 k-points) to 11 s (bands at 320 k-points) on 16 vCPUs (AMD EPYC), summing to 48 s.", "r²SCAN+rVV10 single point with band energies (8 atoms, 128 k-points, bands at 1 k-point): 9 s on 4 vCPUs (AMD EPYC).", "BoltzTraP2, band interpolation and Boltzmann transport (8 atoms, 6 bands, 572 irreducible k-points): 9 s on 4 vCPUs (AMD EPYC).", "Together these used 14 vCPU-minutes."]}}